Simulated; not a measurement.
{"formula": "NiPd4", "space_group": "I4/mmm", "property": "electric field gradients and quadrupole couplings", "method": {"name": "r²SCAN", "program": "our DFT code", "known_error": "In our tests on 74 crystals, none a known magnet or with a U, 83 quadrupole couplings lay typically 10% from the measured ones, but small ones can be far off, and in four salts with nearly degenerate d orbitals Fe's Mössbauer splittings were mostly 1.6 to 3 times too large."}, "notes": ["The gradients are for atoms at rest. Vzz is the tensor's principal value of largest size. A coupling is the size of eQVzz/h, for the isotope's tabulated quadrupole moment Q (Stone, IAEA, INDC(NDS)-0833, 2021). A site's number counts its element's sites in the structure's order.", "The gradient at Ni is less sure than the known error says. In our repeats of gradients over 0.3 × 10²¹ V/m² that passed our other checks, our DFT code's and VASP's sizes differed by over a quarter at 17 of 48 sites of Ni and 12 of 44 of Ir, against 4% of all others.", "The gradients are those of the magnetic state, whose order, uneven filling of the orbitals or slight distortion can give a site a gradient or an asymmetry that the structure's symmetry forbids. Where it makes a site's atoms differ, the largest is given. An NQR line leaves out the hyperfine field of that order, which would split it.", "The remaining notes are on the crystal's structure and ground state.", "r²SCAN can give a metal moments that are too large, or that the real one lacks, and can choose the wrong order."], "caution": "Some of these results are doubtful; see the notes after them.", "structure": {"cell": {"a": 2.746, "c": 18.782}, "sites": [["Ni", "2a", 0, 0, 0], ["Pd", "4e", 0, 0, 0.1968], ["Pd", "4e", 0, 0, 0.4103]], "relaxed_in": "r²SCAN", "starting_structure": "a calculated one from the Alexandria database"}, "values": {"sites": {"Ni": {"Vzz_1e21_V_per_m2": 1.48, "asymmetry": 0.0, "Vzz_axis": "along c", "isotope": "61Ni", "quadrupole_coupling_size_MHz": 5.81, "highest_NQR_line_MHz": 2.9}, "Pd1": {"Vzz_1e21_V_per_m2": -1.73, "asymmetry": 0.0, "isotope": "105Pd", "quadrupole_coupling_size_MHz": 27.6, "highest_NQR_line_MHz": 8.28}, "Pd2": {"Vzz_1e21_V_per_m2": 0.88, "asymmetry": 0.0, "isotope": "105Pd", "quadrupole_coupling_size_MHz": 14.0, "highest_NQR_line_MHz": 4.21}}}, "ground_state": {"method": "r²SCAN", "program": "our DFT code", "energy_above_hull_meV_per_atom": 2, "magnetic_order": "ferromagnetic"}, "notes_on_the_results": {"notes": ["By Löwdin's projections, Ni's d orbitals hold 8.67 electrons, and dxy + dx²−y² − (dxz + dyz)/2 − dz² is +0.07, with z along the axis of Vzz. These counts move charge from anions to cations, so they compare only between sites with like neighbours, and to about 0.03 electron. A positive imbalance makes Vzz more positive, but uneven p orbitals, which aren't counted, often outweigh it.", "The gradient at Pd1 and Pd2 is what is left of large parts that cancel. In our repeats of gradients over 0.3 × 10²¹ V/m² that passed our other checks, our DFT code's and VASP's sizes differed by over a quarter at 3 of 36 sites of Pd and 12 of 55 of Pt.", "At Pd1 and Pd2, a coarser mesh of k-points may change the gradient by up to a quarter, or by 0.04 × 10²¹ V/m² where it is small."]}, "run_times": {"this_property": ["Our DFT code, r²SCAN single point with electric field gradients (5 atoms, 5,400 k-points, spin-polarised): 36 s on 16 vCPUs (AMD EPYC).", "Our DFT code, r²SCAN single point with electric field gradients (5 atoms, 2,592 k-points, spin-polarised): 1.7 min on 4 vCPUs (AMD EPYC).", "Our DFT code, r²SCAN single point (5 atoms, 1,600 k-points, spin-polarised): 45 s on 4 vCPUs (AMD EPYC).", "Together these used 19 vCPU-minutes."]}}